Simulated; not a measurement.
{"formula": "Ti5V7", "space_group": "P-3m1", "property": "relaxed structure and formation energy", "method": {"name": "r²SCAN", "program": "dft", "known_error": "On magnetic metals in our tests, it missed measured formation enthalpies by 0.08 eV per atom and volumes by 2% on average. Its competing phases and elements may have used any of our builds. Put on one zero, their energies agreed within 0.13 meV per atom in nine of ten, but about one magnetic run in fifty ended in another state."}, "notes": ["A learned potential took the relaxation's first steps, and DFT finished it. No distortion of lower symmetry was looked for, except any that an order of spins or orbitals brings, so the crystal may be unstable against one.", "The hull is built from a list of measured and predicted phases of these elements, in the same method. Most of those were relaxed by a learned potential and then loosely by DFT, which in a few left the potential's cell as it was.", "In our tests the cohesive energies of 22 transition metals missed by 0.4 eV per atom on average, and a compound carries its elements' errors in proportion.", "The states at the Fermi level are averaged over about 0.1 eV.", "A label such as Ti1 counts that element's sites, in the structure's order.", "The formation energy is relative to ω-Ti (lower in r²SCAN than its usual form) and bcc V.", "Our list of phases has no other structure of this formula, so none was compared.", "r²SCAN can give a metal moments that are too large, or that the real one lacks, and can choose the wrong order."], "caution": "Some of these results are doubtful; see the notes after them.", "structure": {"cell": {"a": 5.054, "c": 8.339}, "sites": [["Ti", "1a", 0, 0, 0], ["Ti", "2d", "1/3", "2/3", 0.0608], ["Ti", "2d", "1/3", "2/3", 0.4406], ["V", "1b", 0, 0, 0.5], ["V", "6i", 0.1729, 0.8271, 0.742]], "relaxed_in": "r²SCAN", "before_relaxation": {"source": "a guess, made by putting other elements into another crystal's structure, and relaxing or resizing it with learned potentials", "space_group": "P-3m1", "cell": {"a": 5.08, "c": 8.283}, "sites": [["Ti", "1a", 0, 0, 0], ["Ti", "2d", "1/3", "2/3", 0.0652], ["Ti", "2d", "1/3", "2/3", 0.4367], ["V", "1b", 0, 0, 0.5], ["V", "6i", 0.1709, 0.8291, 0.7404]]}}, "values": {"formation_energy_eV_per_atom": 0.114, "energy_above_hull_meV_per_atom": 129, "cohesive_energy_eV_per_atom": 4.56, "band_gap_eV": 0.0, "states_at_fermi_level_per_eV_per_atom": 1.34, "unenhanced_sommerfeld_coefficient_mJ_per_K2_per_mol_of_atoms": 3.15, "density_g_per_cm3": 5.36, "volume_Å3_per_atom": 15.37, "magnetic_order": "antiferromagnetic", "kind_of_order_is_decided_in_this_method": false, "net_moment_μB_per_formula_unit": 0.0, "dimensions_of_bonding": 3, "is_polar": false, "nearest_neighbours_Å": {"V–V": 2.43, "Ti–V": 2.63, "Ti–Ti": 2.96}, "neighbours": {"Ti1": "6 V at 2.63 Å and 6 Ti at 2.96 Å [icosahedron]", "Ti2": "7 Ti (3 at 2.96, 3 at 3.09 and 1 at 3.17 Å) and 9 V (3 at 3.01 and 6 at 3.02 Å)", "Ti3": "12 V (3 at 2.88, 6 at 2.95 and 3 at 2.96 Å) and 4 Ti (3 at 3.08 and 1 at 3.17 Å)", "V1": "6 V at 2.52 Å and 6 Ti at 2.96 Å [icosahedron]", "V2": "5 V (2 at 2.43, 1 at 2.52 and 2 at 2.62 Å) and 7 Ti at 2.63 to 3.02 Å [icosahedron]"}, "lowest_mixture_of_other_formulas": [{"formula": "TiV2", "space_group": "I4/mmm", "share_of_atoms": 0.875, "formation_energy_eV_per_atom": -0.016, "structure_is_from": "Alexandria"}, {"formula": "Ti", "share_of_atoms": 0.125}], "energy_above_that_mixture_meV_per_atom": 129}, "notes_on_the_results": {"notes": ["The relaxed crystal is itself among the listed phases, one built by analogy with a form of Ti₅Mn₇.", "The magnetic order is undecided, since the lowest states are too close to rank with confidence.", "In its magnetic order, a distortion strains the crystal by up to 1.0% and shifts atoms by up to 0.02 Å, which is averaged out in the structure that is given."]}, "run_times": {"relaxation_and_ground_state": ["The learned potential PET-OMat, first guess at the structure, which DFT may not use (12 atoms): 10 s on 4 vCPUs (Intel Xeon).", "r²SCAN single point, 8 runs (12 atoms): from 12 s (288 k-points, light settings) to 62 s (288 k-points, spin-polarised, light settings) on 4 vCPUs (AMD EPYC), summing to 4.6 min.", "r²SCAN single point, 27 runs (spin-polarised): from 18 s (12 atoms, 576 k-points) to 2.0 min (24 atoms, 144 k-points, light settings) on 16 vCPUs, summing to 21 min.", "r²SCAN relaxation, 3 runs (spin-polarised): from 27 s (12 atoms, 243 k-points, 4 steps) to 2.1 min (24 atoms, 120 k-points, 10 steps) on 16 vCPUs (AMD EPYC), summing to 3.2 min.", "r²SCAN single point with band energies (24 atoms, 288 k-points, bands at 204 k-points, spin-polarised): 2.6 min on 16 vCPUs (AMD EPYC).", "Together these used 7.5 vCPU-hours."]}}